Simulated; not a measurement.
{"formula": "OsB2", "space_group": "Pmmn", "property": "relaxed structure and ground state", "method": {"name": "AM05", "program": "VASP 6.6.1", "in_general": "The crystal is relaxed with density functional theory in VASP, a plane-wave PAW code, using AM05, a GGA functional, with spin. DFT starts from a learned potential's guess (PET-MAD or PET-OMat) where that lies near the starting structure, and from the starting structure too where the guess goes far. A few collinear magnetic orders are tried wherever a moment survives, and the relaxation keeps the starting symmetry unless such an order lowers it. All this is at 0 K, for perfectly ordered crystals, without zero-point energy, spin–orbit coupling, a Hubbard U or long-range dispersion forces. VASP gives the energies, forces and stresses, and our own optimiser moves the atoms and the cell, with the stress corrected for the finite cutoff."}, "values": {"volume_Å3_per_atom": 9.0, "density_g_per_cm3": 13.03, "formation_energy_eV_per_atom": -0.241, "band_gap_eV": 0.0, "magnetic_order": "none"}, "structure": {"origin_choice": 2, "cell": {"a": 2.855, "b": 4.661, "c": 4.058}, "sites": [["Os", "2a", 0.25, 0.25, 0.1535], ["B", "4e", 0.25, 0.0556, 0.6381]], "relaxed_in": "AM05", "starting_structure": "a measured one from the Crystallography Open Database", "before_relaxation": {"space_group": "Pmmn", "origin_choice": 2, "cell": {"a": 2.872, "b": 4.684, "c": 4.076}, "sites": [["Os", "2a", 0.25, 0.25, 0.1535], ["B", "4e", 0.25, 0.058, 0.632]]}}, "measured": ["Measured at an unlisted temperature: a = 2.872 Å, b = 4.684 Å and c = 4.076 Å (Acta Chemica Scandinavica, 1963; COD 1510804). The relaxed volume is 1.5% smaller. In the measured cell, the relaxed fractional coordinates put every atom within 0.03 Å of its measured place."], "notes_on_the_results": {"notes": ["Relaxed OsB₂: space group Pmmn, 6 atoms in the primitive cell, 9.00 Å³ per atom, 13.03 g/cm³", "Neighbours: Os has 8 B (2 at 2.17, 4 at 2.19 and 2 at 2.28 Å) and 6 Os (2 at 2.85 and 4 at 3.00 Å). B has 3 B (1 at 1.81 and 2 at 1.89 Å) and 4 Os (1 at 2.17, 2 at 2.19 and 1 at 2.28 Å).", "Formation energy: −0.241 eV per atom, from hcp Os (space group P6_3/mmc) and α-rhombohedral B (space group R-3m).", "Magnetism: no moments. No lower state came from starting with parallel spins.", "Band gap (AM05): none, so it is a metal. The density of states at the Fermi level, averaged over about 0.1 eV, is 0.20 per eV per atom."]}, "run_times": {"this_calculation": ["VASP, AM05 single point, 4 runs (6 atoms): from 14 s (90 k-points, spin-polarised, light settings) to 30 s (840 k-points) on 16 vCPUs (AMD EPYC), summing to 93 s.", "The learned potential PET-OMat, finite-difference Hessian to precondition DFT's relaxation, 2 runs (6 atoms): 9 to 13 s each on 4 vCPUs (AMD EPYC).", "VASP, AM05 relaxation, 2 runs (6 atoms): 48 s (360 k-points, 4 steps) and 54 s (840 k-points, 3 steps) on 16 vCPUs.", "VASP, AM05 single point with band energies (6 atoms, 784 k-points, bands at 345 k-points): 38 s on 16 vCPUs (Intel Xeon).", "Together these used 64 vCPU-minutes."]}}